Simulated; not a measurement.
{"formula": "NaLiMgCl4", "space_group": "Imma", "property": "refractive index and optical absorption", "method": {"name": "r²SCAN by independent particles, moved to HSE06's gap, without excitons, local fields, phonons or spin–orbit coupling", "program": "dft", "known_error": "In our tests on 54 crystals with direct gaps over 1.2 eV, it missed the refractive index measured below the gap by 3% on average, while Abbe numbers were about a quarter too high, and absorption near the edge was often only half the measured."}, "notes": ["The onsets rest on HSE06's gap, which is too narrow in such halides, and leave out excitons, which lower a real edge and so take back part of that error. In our tests on five, that gap lay from 1.5 eV under the measured edge of absorption to 0.3 above it.", "The remaining notes are on the crystal's structure and ground state.", "The gap of a halide in r²SCAN is typically 25 to 35% too narrow, by our tests."], "values": {"refractive_index_at_long_wavelengths": 1.63, "electronic_permittivity": 2.65, "refractive_index_at_589_nm": 1.65, "refractive_index_at_589_nm_by_polarisation": {"along a": 1.64, "along b": 1.65, "along c": 1.65}, "birefringence_at_long_wavelengths": 0.008, "birefringence_at_589_nm": 0.008, "abbe_number": 51, "onset_of_direct_absorption_at_1_per_μm_eV": 6.64, "onset_above_band_gap_eV": 0.1, "onset_of_direct_absorption_at_10_per_μm_eV": 7.75, "direct_absorption_at_589_nm_per_μm": 0, "efficiency_of_an_ideal_solar_cell_0.5_μm_thick_by_direct_absorption_percent": 0.0}, "structure": {"cell": {"a": 7.55, "b": 7.548, "c": 10.848}, "sites": [["Na", "4c", 0.25, 0.25, 0.25], ["Li", "4e", 0, 0.25, 0.64], ["Mg", "4a", 0, 0, 0], ["Cl", "8h", 0, 0.0023, 0.7721], ["Cl", "8i", 0.231, 0.25, 0.9971]], "relaxed_in": "r²SCAN", "starting_structure": "a calculated one from the Alexandria database"}, "ground_state": {"method": "r²SCAN", "program": "dft", "energy_above_hull_meV_per_atom": 19, "magnetic_order": "none"}, "notes_on_the_results": {"notes": ["Every transition is moved up by 0.61 eV, which makes the least direct gap 6.56 eV, as in HSE06. That is also its band gap, to within 0.02 eV.", "The transition across r²SCAN's least direct gap, at Γ, is allowed: its Kane energy 2|p|²/m is 2.08 eV, as a mean over polarisations (6.2 along a, 0.00 along b and 0.00 along c). Another strong transition lies only 0.09 eV higher, and isn't counted.", "Some polarisation reaches 1 per μm at 6.57 eV, and at 6.73 eV all of them do, a spread of 0.16 eV. By axis, it is first reached at 6.57 eV along a, 6.67 eV along b and 6.73 eV along c.", "Up to 14 eV, the mean ε₂, smoothed by 0.1 eV, has peaks of 5.1 at 10.1 eV and 4.7 at 12.6 eV."]}, "run_times": {"this_property": ["HSE06 single point with band energies (14 atoms, 16 k-points, bands at 5 k-points): 11 s on 16 vCPUs (Intel Xeon).", "r²SCAN single point with independent-particle optics (14 atoms, 72 k-points, 36-point k-mesh for the optics, 113 bands, k·p interpolation between the k-points): 67 s on 4 vCPUs (Intel Xeon).", "r²SCAN single point with independent-particle optics (14 atoms, 72 k-points, 1 k-point for the optics, 38 empty bands): 24 s on 4 vCPUs (Intel Xeon).", "Together these used 9.0 vCPU-minutes."]}}